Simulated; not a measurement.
{"formula": "Rb3PuO4(OH)2·H2O", "space_group": "P2_1/c", "property": "effective masses", "method": {"name": "r²SCAN without spin–orbit coupling or phonons, as the bare bands' conductivity masses, averaged over each edge's carriers at 300 K", "program": "The DFT code and BoltzTraP2 26.3.1"}, "notes": ["A carrier's mass is the harmonic mean over directions.", "The distance to the next band is the least at one k-point, among the states within 0.1 eV of the edge.", "A density-of-states mass is that of one band with both spins which would hold as many carriers.", "The moments are held in their order, which a real crystal may have lost at 300 K. Another order, even of nearly the same energy, can halve or double a heavy mass.", "Values are capped at 50 mₑ. A heavier mass is only rough, and the interpolation's noise can make it far too light.", "In reality an actinide's 5f bands are much changed by spin–orbit coupling and by correlation, which are left out, so the figures for any edge that is made of them are only a rough guide.", "Coordinates of k are in the reciprocal axes of the conventional cell.", "The remaining notes are on the crystal's structure and ground state.", "A partly filled 5f shell has several states in r²SCAN, and a calculation can end in one that is up to 0.1 eV per atom above the lowest, with another gap and another ranking of the magnetic orders.", "r²SCAN puts the filled 5f levels of plutonium too high and the empty ones too low, so the real gap may be much wider than r²SCAN's, as it was by 1.5 to 2 eV in our tests of three dioxides.", "With spin–orbit coupling a gap in r²SCAN is usually too narrow, so it needn't be nearer the real one than the gap without.", "r²SCAN can choose the wrong magnetic order, or give one to a crystal that really has none."], "caution": "Some of these results are doubtful; see the notes after them.", "values": {"electron_mass_mₑ": "over 50", "electron_masses_by_direction_mₑ": {"along a": "over 50", "along b": "over 50", "normal to the ab plane": "over 50"}, "electron_density_of_states_mass_mₑ": 19, "effective_density_of_conduction_states_at_300_K_per_cm3": 2.1e+21, "conduction_bottom_at": "zone-boundary point k = (0.5, 0.5, −0.5)", "distance_to_the_next_conduction_band_of_its_spin_eV": 0.0, "distance_to_the_conduction_bottom_of_the_other_spin_eV": 0.07, "hole_mass_mₑ": "over 50", "hole_masses_by_direction_mₑ": {"at 2° from a": 29, "along b": "over 50", "at 2° from the normal to the ab plane": "over 50"}, "hole_density_of_states_mass_mₑ": 20, "effective_density_of_valence_states_at_300_K_per_cm3": 2.2e+21, "valence_top_at": "zone-boundary point k = (0.5, 0, 0)", "distance_to_the_next_valence_band_of_its_spin_eV": 0.0, "distance_to_the_valence_top_of_the_other_spin_eV": 0.02}, "structure": {"cell": {"a": 6.419, "b": 11.247, "c": 13.502, "beta": 116.8}, "sites": [["Rb", "4e", 0.0091, 0.2207, 0.2439], ["Rb", "4e", 0.261, 0.6222, 0.0536], ["Rb", "4e", 0.4585, 0.5395, 0.632], ["Pu", "4e", 0.3708, 0.2053, 0.5922], ["O", "4e", 0.0469, 0.1665, 0.0087], ["O", "4e", 0.0609, 0.0189, 0.8621], ["O", "4e", 0.1993, 0.1094, 0.6418], ["O", "4e", 0.2591, 0.1166, 0.4597], ["O", "4e", 0.3136, 0.5738, 0.8234], ["O", "4e", 0.4583, 0.6983, 0.4572], ["O", "4e", 0.4852, 0.2088, 0.2258], ["H", "4e", 0.014, 0.1125, 0.056], ["H", "4e", 0.0611, 0.0775, 0.9185], ["H", "4e", 0.0804, 0.5399, 0.7081], ["H", "4e", 0.299, 0.5135, 0.8711]], "relaxed_in": "r²SCAN", "starting_structure": "a calculated one from the Materials Project"}, "ground_state": {"method": "r²SCAN", "program": "dft", "energy_above_hull_meV_per_atom": 0, "magnetic_order": "ferromagnetic", "kind_of_order_is_decided_in_this_method": false}, "notes_on_the_results": {"notes": ["Electrons, whose edge lies at the zone-boundary point k = (0.5, 0.5, −0.5): 54 mₑ along a, 350 along b and 760 normal to the ab plane, with a harmonic mean of 130. Their density-of-states mass, that of one band with both spins which would hold as many carriers as all their valleys do, is 19.1 mₑ. Two bands of one spin meet at the edge, to within 5 meV. The other spin's edge lies about 0.07 eV higher.", "Holes, whose edge lies at the zone-boundary point k = (0.5, 0, 0): 29.2 mₑ at 2° from a, 95 along b and 440 at 2° from the normal to the ab plane, with a harmonic mean of 64. Their density-of-states mass, that of one band with both spins which would hold as many carriers as all their valleys do, is 19.8 mₑ. At the edge's own wavevector, the next band of its spin lies 0.02 eV lower. Among the states within 0.1 eV of the edge, that vertical distance falls to zero. The other spin's edge lies about 0.02 eV lower.", "HSE06 puts the conduction bottom at zone-boundary point k = (0.5, 0, 0), so the electrons' masses may differ from these.", "The remaining notes are on the crystal's structure and ground state.", "The ground state's moments on plutonium are the spins alone, without the orbital moments that spin–orbit coupling brings. The real moments on plutonium, and their order, may be quite different, or they may vanish.", "The magnetic order is undecided, since the lowest states are too close to rank with confidence.", "The ground state's band edges weren't searched for again with spin–orbit coupling, so its gap with that may be too wide."], "on_the_method": {"known_error": "We have no test on magnets or on bands as narrow as its electrons' and holes', whose masses depend strongly on the functional, and whose real carriers often hop as small polarons."}}, "run_times": {"this_property": ["r²SCAN single point with band energies, 6 runs (60 atoms, 54 k-points, spin-polarised): from 3.0 min (bands at 26 k-points) to 7.6 min (bands at 160 k-points) on 16 vCPUs (AMD EPYC), summing to 35 min.", "BoltzTraP2, band interpolation and Boltzmann transport (60 atoms, 50 bands, 99 irreducible k-points): 5 s on 4 vCPUs (AMD EPYC).", "Together these used 9.5 vCPU-hours."]}}